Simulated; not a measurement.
{"formula": "Rb2BeGeSe4", "space_group": "Fddd", "property": "electric field gradients and quadrupole couplings", "method": {"name": "r²SCAN+rVV10", "program": "dft", "known_error": "In our tests on 74 crystals, 83 quadrupole couplings of various elements lay typically 10% from the measured ones, and within 25% four times in five, though small ones can be far off."}, "notes": ["The gradients are for atoms at rest. Vzz is the tensor's principal value of largest size. A coupling is the size of eQVzz/h, for the isotope's tabulated quadrupole moment Q (Stone, IAEA, INDC(NDS)-0833, 2021).", "The remaining notes are on the crystal's structure and ground state.", "The gap in r²SCAN+rVV10 is typically 20 to 30% too narrow, by our tests."], "values": {"sites": {"Rb": {"Vzz_1e21_V_per_m2": 3.26, "asymmetry": 0.37, "Vzz_axis": "at 31° to its shortest bond (to Se)", "isotope": "87Rb", "quadrupole_coupling_size_MHz": 10.5, "highest_NQR_line_MHz": 5.39}, "Be": {"Vzz_1e21_V_per_m2": 0.048, "asymmetry": 0.64, "isotope": "9Be", "quadrupole_coupling_size_MHz": 0.062, "highest_NQR_line_MHz": 0.033}, "Ge": {"Vzz_1e21_V_per_m2": -0.21, "asymmetry": 0.67, "isotope": "73Ge", "quadrupole_coupling_size_MHz": 0.974, "highest_NQR_line_MHz": 0.156}, "Se": {"Vzz_1e21_V_per_m2": 31.1, "asymmetry": 0.42}}}, "structure": {"origin_choice": 2, "cell": {"a": 5.843, "b": 13.455, "c": 24.11}, "sites": [["Rb", "16g", 0.125, 0.125, 0.3056], ["Be", "8a", 0.125, 0.125, 0.125], ["Ge", "8b", 0.125, 0.125, 0.625], ["Se", "32h", 0.1157, 0.2812, 0.4275]], "relaxed_in": "r²SCAN+rVV10", "starting_structure": "a calculated one from the Alexandria database"}, "ground_state": {"method": "r²SCAN+rVV10", "program": "dft", "energy_above_hull_meV_per_atom": 29, "magnetic_order": "none"}, "run_times": {"this_property": ["r²SCAN+rVV10 single point with electric field gradients (16 atoms, 80 k-points): 17 s on 16 vCPUs (Intel Xeon)."]}}